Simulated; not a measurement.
{"material": "amorphous Ge₄₆Te₅₄", "family": "selector and phase-change alloys", "design": {"base": "Te", "second": "Ge", "second_percent": 46, "third": null, "third_percent": 0, "fourth": null, "fourth_percent": 0}, "nominal_atomic_percent": {"Ge": 46.0, "Te": 54.0}, "method": "One cell of this glass, which learned potentials quenched from the melt and DFT then relaxed. One cell's values scatter about the glass's. The melts were cooled under a load, which was chosen to bring six trial glasses near their measured densities. So fast a quench leaves more disorder than a real glass has, and the composition may really crystallise or unmix. VASP then calculated the cells in r²SCAN+rVV10 at one k-point, without spin. A cell counts as relaxed if no force is over 0.15 eV/Å. A learned potential proposes how the ions follow a strain or a field, and directions in which it slides are pinned. That can leave one cell's modulus a fifth too high. The moduli are Voigt's averages, an upper bound. Neighbours are counted within 0.4 Å of the sum of their covalent radii but not across four-membered rings, and their means are over the atoms. The mean bond length averages each kind of bond's median. The formation energy is from the elements' crystals and molecules, whose runs had their own cutoff and k-meshes, with no correction. The electrons' responses are plain r²SCAN's. The spectrum is of independent electrons on a finer mesh, with the empty bands raised by HSE06's shift. Tauc's line is fitted where α is 100,000 to 400,000 per cm. The index is at 1550 nm, from that spectrum alone. The index leaves out the defects' absorption, below the Tauc gap or under 0.25 eV in r²SCAN. A nearly gapless cell's index can be a fifth from the others'.", "check_against_measurements": {"summary": "Against measurements on chalcogenide films and glasses, this method's mean error, and its root-mean-square error in a change, were: density 3% low and 4% (32 cases, and 1 with no value); Young's modulus 14% low and 20% (32 cases); index 7% high and 11% (18 cases); dielectric constant κ 4% high and 24% (8 cases, and 2 with no value); Tauc gap 22% low and 29% (27 cases). Over amorphous materials of all sorts, they were 1% high and 2% for 50 bond lengths, and 1% high and 13% for 53 coordination numbers. Between like materials the Tauc gap did no better than predicting no change. There were too few cases to judge dielectric constant κ. No formation energy or thermal conductivity was compared.", "properties": {"density": {"bar": "met", "least_change_taken_as_resolved": "10%"}, "Young's modulus": {"bar": "missed, with an error in a change of 20%, against a bar of 13% and 44% for predicting no change", "least_change_taken_as_resolved": "22%"}, "refractive index": {"bar": "missed, with an error in a change of 11%, against a bar of 3.5% and 22% for predicting no change", "least_change_taken_as_resolved": "13%"}, "mean bond length": {"bar": "missed, with an error in a change of 2.7% among films, against a bar of 2% and 22% for predicting no change", "least_change_taken_as_resolved": "4%"}, "mean coordination number": {"bar": "missed, with an error in a change of 13% (15% among films), against a bar of 10% and 69% for predicting no change", "least_change_taken_as_resolved": "17%"}}, "failed": {"Tauc gap, between like materials": "an error in a change of 29%, against a bar of 9% and 24% for predicting no change"}}, "atoms_in_the_cell": {"Ge": 46, "Te": 54}, "density_g_per_cm3": 5.601, "mean_coordination": 2.9, "mean_bond_length_angstrom": 2.738, "formation_energy_ev_per_atom": 0.063, "failures": ["It gave no elastic constants. The learned potential, which proposes the ions' moves, kept sliding into other minima."], "structure_from_the_learned_potential": {"cubic_cell_side_angstrom": 14.374, "positions_angstrom": {"Ge": [[13.605, 9.932, 8.045], [6.904, 10.113, 14.231], [1.223, 1.867, 5.222], [0.202, 5.585, 4.852], [9.234, 10.041, 9.326], [8.66, 8.377, 3.362], [2.172, 0.978, 12.408], [7.877, 12.319, 0.84], [0.736, 2.919, 8.99], [4.015, 13.139, 1.285], [0.274, 6.717, 11.789], [13.399, 3.594, 13.423], [12.223, 10.92, 11.536], [9.755, 4.293, 1.1], [13.053, 12.452, 0.821], [2.708, 8.664, 6.391], [10.662, 0.579, 0.656], [8.394, 4.298, 11.679], [11.441, 11.687, 6.36], [8.212, 3.895, 8.385], [11.99, 0.782, 8.374], [13.164, 6.338, 6.804], [3.902, 3.081, 1.36], [7.177, 1.656, 1.497], [6.118, 10.643, 7.847], [2.256, 4.185, 5.077], [11.427, 5.905, 9.139], [12.633, 7.348, 2.639], [2.632, 11.181, 12.284], [3.775, 7.598, 11.502], [6.15, 5.91, 5.697], [4.482, 4.916, 4.065], [10.611, 9.913, 0.268], [10.425, 5.347, 5.303], [0.929, 13.232, 9.224], [9.269, 0.523, 7.453], [7.58, 11.723, 4.8], [4.612, 2.247, 6.994], [1.247, 10.237, 1.421], [1.735, 6.188, 1.028], [9.547, 13.087, 11.712], [7.047, 13.962, 8.268], [0.432, 1.742, 0.063], [13.029, 1.698, 4.963], [1.613, 12.058, 4.32], [7.65, 7.541, 10.323]], "Te": [[2.433, 0.07, 3.694], [13.321, 13.71, 6.479], [7.39, 4.08, 14.078], [0.289, 10.797, 10.423], [1.396, 3.399, 1.948], [12.734, 4.605, 3.205], [2.956, 3.055, 10.792], [8.028, 2.596, 6.173], [9.502, 2.088, 2.757], [11.597, 7.932, 5.197], [12.022, 13.458, 12.701], [13.919, 0.909, 10.437], [10.917, 2.8, 13.426], [8.337, 9.678, 6.799], [2.58, 5.259, 12.481], [2.429, 8.469, 13.718], [9.579, 2.504, 10.156], [4.652, 5.626, 1.489], [10.84, 12.238, 8.968], [5.128, 11.891, 13.409], [0.698, 7.653, 8.141], [10.273, 11.849, 2.021], [5.661, 1.494, 9.38], [2.041, 11.29, 6.768], [9.907, 7.573, 1.111], [13.414, 4.411, 10.905], [6.836, 11.979, 10.008], [6.201, 8.736, 2.26], [9.161, 6.22, 7.637], [2.237, 0.959, 7.459], [12.538, 3.159, 7.225], [6.38, 5.011, 10.015], [5.171, 2.387, 3.577], [6.182, 7.56, 12.632], [11.655, 8.59, 9.525], [5.324, 8.367, 4.937], [4.473, 1.314, 13.929], [13.175, 0.656, 1.905], [9.112, 10.41, 12.514], [13.057, 9.657, 13.895], [6.52, 13.52, 2.725], [8.173, 5.739, 3.73], [9.88, 6.454, 11.585], [9.612, 13.468, 5.214], [13.422, 6.121, 14.181], [3.464, 10.827, 2.953], [1.38, 12.592, 14.281], [13.732, 11.189, 3.376], [8.08, 0.051, 13.618], [4.346, 8.918, 8.637], [3.237, 13.441, 10.705], [5.548, 12.786, 6.34], [1.142, 7.584, 3.392], [3.408, 4.724, 7.399]]}}, "structure_relaxed_by_dft": {"cubic_cell_side_angstrom": 14.475, "positions_angstrom": {"Ge": [[13.943, 10.158, 7.965], [7.041, 10.443, 0.056], [1.17, 1.893, 5.167], [0.123, 5.662, 4.763], [9.502, 10.126, 9.29], [8.644, 8.493, 3.401], [2.191, 0.798, 12.573], [8.064, 12.546, 0.975], [0.791, 2.948, 8.973], [4.052, 13.317, 1.371], [0.431, 6.708, 11.812], [13.462, 3.746, 13.393], [12.276, 10.992, 11.571], [9.83, 4.313, 1.046], [13.245, 12.56, 0.712], [2.937, 8.524, 6.734], [10.774, 0.688, 0.653], [8.466, 4.276, 11.758], [11.567, 11.804, 6.401], [8.192, 3.915, 8.385], [12.177, 0.773, 8.39], [13.159, 6.294, 6.75], [3.882, 3.141, 1.457], [7.195, 1.727, 1.617], [6.245, 10.544, 7.903], [2.162, 4.236, 5.063], [11.29, 5.927, 9.29], [12.616, 7.518, 2.669], [2.826, 11.184, 12.497], [3.757, 7.437, 11.565], [6.084, 5.974, 5.889], [4.449, 4.978, 4.148], [10.721, 9.929, 0.302], [10.363, 5.387, 5.283], [1.029, 13.353, 9.183], [9.216, 0.577, 7.647], [7.778, 11.814, 4.822], [4.551, 2.509, 7.23], [1.356, 10.35, 1.57], [1.735, 6.263, 0.934], [9.572, 13.11, 11.852], [6.984, 13.988, 8.344], [0.52, 1.981, 14.364], [13.083, 1.584, 4.934], [1.674, 12.128, 4.49], [7.583, 7.542, 10.36]], "Te": [[2.508, 0.038, 3.767], [13.527, 13.748, 6.477], [7.427, 4.146, 14.163], [0.314, 10.903, 10.495], [1.333, 3.607, 1.888], [12.692, 4.779, 3.112], [2.89, 2.974, 10.882], [7.8, 2.477, 6.27], [9.581, 2.204, 2.79], [11.526, 7.959, 5.217], [12.076, 13.553, 12.804], [14.071, 0.889, 10.428], [10.994, 2.87, 13.434], [8.494, 9.678, 6.793], [2.628, 5.115, 12.743], [2.461, 8.663, 13.661], [9.591, 2.478, 10.137], [4.703, 5.654, 1.546], [10.955, 12.385, 9.014], [5.243, 12.086, 13.504], [0.56, 7.675, 8.146], [10.435, 11.93, 2.061], [5.376, 1.219, 9.643], [2.161, 11.205, 6.966], [10.016, 7.545, 1.23], [13.554, 4.49, 10.861], [7.066, 11.908, 10.026], [6.253, 8.917, 2.135], [9.079, 6.256, 7.617], [2.311, 0.947, 7.375], [12.651, 3.137, 7.128], [6.409, 4.969, 10.103], [5.116, 2.404, 3.704], [6.157, 7.649, 12.652], [11.872, 8.599, 9.555], [5.244, 8.415, 5.076], [4.459, 1.356, 14.113], [13.428, 0.744, 1.66], [9.17, 10.406, 12.656], [13.165, 9.774, 13.928], [6.627, 13.696, 2.83], [8.014, 5.871, 3.835], [9.876, 6.517, 11.653], [9.708, 13.671, 5.385], [13.551, 6.266, 14.2], [3.562, 10.979, 3.057], [1.513, 12.677, 14.371], [13.914, 11.258, 3.421], [8.133, 0.059, 13.719], [4.462, 8.935, 9.015], [3.409, 13.259, 10.662], [5.649, 12.662, 6.346], [1.236, 7.592, 3.292], [3.071, 4.914, 7.496]]}}, "run_times": ["melt and quench on a learned NEP in LAMMPS, and an anneal on PET-MAD-S 1.6, 6 runs (100 atoms): 828 to 1,325 s each on 4 vCPUs (AMD EPYC).", "r²SCAN+rVV10 relaxation in VASP, 5 runs (100 atoms): 402 to 1,744 s each on 16 vCPUs (AMD EPYC).", "r²SCAN response to a field in VASP, with no result, 3 runs: 68 to 81 s each on 16 vCPUs (AMD EPYC).", "r²SCAN+rVV10 elastic constants in VASP, 4 runs (100 atoms): 720 to 1,239 s each on 16 vCPUs (AMD EPYC).", "HSE06 levels in VASP, 4 runs (100 atoms): 169 to 443 s each on 16 vCPUs (AMD EPYC, Intel Xeon).", "r²SCAN optical spectrum in VASP, 4 runs (100 atoms): 321 to 734 s each on 16 vCPUs (AMD EPYC, Intel Xeon).", "r²SCAN response to a field in VASP (100 atoms): 4,900 s on 16 vCPUs (AMD EPYC).", "r²SCAN+rVV10 force constants in VASP (100 atoms): 668 s on 16 vCPUs (AMD EPYC).", "r²SCAN+rVV10 elastic constants in VASP, with no result: 388 s on 16 vCPUs (AMD EPYC)."]}